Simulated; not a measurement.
{"material": "amorphous Hf₅₂Si₃₉Nb₉ oxide", "family": "amorphous high-κ oxides", "design": {"base": "Hf", "second": "Nb", "second_percent": 9, "third": "Si", "third_percent": 39, "fourth": null, "fourth_percent": 0, "nitrogen": 0}, "nominal_atomic_percent": {"Hf": 17.08, "Nb": 2.96, "O": 67.16, "Si": 12.81}, "method": "One cell of this glass, which learned potentials quenched from the melt and DFT then relaxed. One cell's values scatter about the glass's. Springs kept the hot anions from pairing. So fast a quench leaves more disorder than a real glass has, and the composition may really crystallise or unmix. VASP then calculated the cells in r²SCAN+rVV10 at one k-point, without spin. A cell counts as relaxed if no force is over 0.15 eV/Å. A learned potential proposes how the ions follow a strain or a field, and directions in which it slides are pinned. That can leave one cell's modulus a fifth too high. The moduli are Voigt's averages, an upper bound. Neighbours are counted within 1.32 times the cation's usual distance to its three nearest anions, and their means are over the cations. The mean bond length averages each kind of bond's median. The formation energy is from the elements' crystals and molecules, whose runs had their own cutoff and k-meshes, with no correction. The electrons' responses are plain r²SCAN's. The spectrum is of independent electrons on a finer mesh, with the empty bands raised by HSE06's shift. Tauc's line is fitted where α is 30,000 to 200,000 per cm, and no gap is given where it ends well below the cells' lowest transitions. The index is at 633 nm, from ε∞ in a finite field, with that spectrum's dispersion.", "check_against_measurements": {"summary": "Against measurements on dense films and bulk glasses of oxides and oxynitrides, this method's mean error, and its root-mean-square error in a change, were: density 1% low and 5% (45 cases); Young's modulus 18% low and 21% (29 cases); index 1% high and 3% (34 cases); dielectric constant κ 3% low and 37% (76 cases); Tauc gap 13% low and 23% (31 cases, and 1 with no value). Over amorphous materials of all sorts, they were 1% high and 2% for 50 bond lengths, and 1% high and 13% for 53 coordination numbers. No formation energy or thermal conductivity was compared.", "properties": {"density": {"bar": "met", "least_change_taken_as_resolved": "12%"}, "Young's modulus": {"bar": "missed, with an error in a change of 21% (23% among films), against a bar of 11% and 64% for predicting no change", "least_change_taken_as_resolved": "26%"}, "refractive index": {"bar": "missed, with an error in a change of 4.1% among films, against a bar of 3.5% and 19% for predicting no change", "least_change_taken_as_resolved": "7%"}, "dielectric constant κ": {"bar": "missed, with an error in a change of 37% (45% among films), against a bar of 15% and 90% for predicting no change", "least_change_taken_as_resolved": "57%"}, "Tauc gap": {"bar": "missed, with an error in a change of 23%, against a bar of 9% and 39% for predicting no change", "least_change_taken_as_resolved": "26%"}, "mean bond length": {"bar": "missed, with an error in a change of 2.7% among films, against a bar of 2% and 22% for predicting no change", "least_change_taken_as_resolved": "4%"}, "mean coordination number": {"bar": "missed, with an error in a change of 13% (15% among films), against a bar of 10% and 69% for predicting no change", "least_change_taken_as_resolved": "17%"}}}, "atoms_in_the_cell": {"Hf": 17, "Nb": 2, "O": 65, "Si": 13}, "density_g_per_cm3": 6.119, "youngs_modulus_gpa": 120.108, "mean_coordination": 5.25, "mean_bond_length_angstrom": 1.955, "formation_energy_ev_per_atom": -3.329, "static_dielectric_constant": 12.762, "refractive_index": 1.869, "tauc_gap_ev": 4.446, "bulk_modulus_gpa": 81.717, "shear_modulus_gpa": 47.85, "electronic_dielectric_constant": 3.402, "hse06_gap_between_levels_at_gamma_ev": 4.286, "failures": [], "structure_from_the_learned_potential": {"cubic_cell_side_angstrom": 10.8, "positions_angstrom": {"Hf": [[0.467, 6.475, 9.582], [3.11, 0.135, 3.467], [6.063, 0.042, 4.703], [5.003, 3.697, 3.292], [6.255, 2.673, 10.614], [8.689, 8.01, 4.499], [3.04, 6.629, 3.077], [2.664, 0.871, 10.685], [3.146, 8.645, 5.701], [0.006, 10.298, 1.627], [3.673, 3.606, 8.916], [7.406, 2.734, 5.335], [7.963, 10.703, 10.224], [8.827, 7.788, 8.035], [7.082, 5.76, 10.085], [8.541, 5.191, 3.023], [4.127, 8.907, 9.086]], "Nb": [[10.075, 4.613, 6.391], [0.523, 2.424, 4.552]], "O": [[3.256, 7.078, 1.217], [6.673, 0.968, 6.502], [10.327, 6.118, 7.467], [5.735, 8.311, 1.887], [6.988, 6.525, 8.228], [3.028, 8.727, 3.63], [8.072, 4.046, 10.347], [9.674, 8.842, 6.292], [9.195, 9.877, 0.656], [4.997, 7.197, 10.046], [3.215, 6.61, 5.275], [5.572, 5.792, 6.091], [7.071, 4.155, 3.965], [0.619, 0.014, 10.467], [9.488, 7.047, 2.649], [8.223, 1.764, 0.467], [2.434, 7.271, 9.59], [9.433, 2.936, 5.088], [7.087, 6.059, 1.318], [0.058, 8.473, 8.979], [5.04, 5.961, 3.042], [2.404, 10.059, 9.018], [1.924, 2.268, 8.984], [1.382, 9.408, 6.036], [3.484, 4.93, 10.409], [2.025, 0.151, 1.812], [9.605, 9.62, 3.504], [3.949, 4.142, 4.963], [4.807, 2.327, 7.744], [0.05, 10.743, 7.879], [5.753, 4.278, 9.523], [10.441, 2.796, 10.353], [3.195, 4.543, 2.367], [1.107, 6.349, 3.191], [1.057, 3.292, 3.046], [1.121, 4.674, 9.142], [7.19, 9.258, 4.665], [0.697, 8.513, 1.726], [9.023, 6.621, 9.7], [10.355, 1.132, 3.019], [5.05, 10.629, 2.769], [7.271, 6.853, 3.643], [5.709, 2.082, 4.409], [7.966, 7.071, 6.208], [0.28, 6.153, 0.683], [9.33, 3.857, 1.819], [4.095, 8.164, 7.318], [0.905, 3.928, 5.682], [5.154, 10.461, 8.398], [1.851, 1.16, 4.718], [4.192, 10.364, 5.285], [3.526, 2.137, 2.853], [6.959, 1.397, 9.044], [4.346, 1.956, 10.324], [10.293, 3.224, 7.782], [3.475, 4.921, 7.458], [7.992, 9.359, 8.767], [10.214, 0.469, 5.472], [7.819, 4.422, 6.657], [7.94, 0.985, 4.167], [6.429, 10.471, 0.537], [9.527, 5.556, 4.758], [5.957, 3.307, 1.594], [3.995, 9.907, 0.344], [2.03, 2.571, 0.736]], "Si": [[10.764, 10.043, 6.419], [7.002, 5.868, 6.737], [2.427, 3.159, 2.145], [9.389, 0.325, 4.045], [5.26, 9.778, 1.372], [9.12, 3.121, 0.401], [0.536, 3.175, 9.051], [3.557, 6.506, 10.548], [0.774, 9.936, 9.098], [5.795, 1.07, 7.916], [3.999, 5.33, 6.005], [6.204, 6.878, 2.428], [0.206, 7.015, 2.039]]}}, "structure_relaxed_by_dft": {"cubic_cell_side_angstrom": 10.787, "positions_angstrom": {"Hf": [[0.463, 6.465, 9.566], [3.114, 0.155, 3.467], [6.068, 0.042, 4.683], [5.0, 3.691, 3.294], [6.247, 2.682, 10.592], [8.698, 7.993, 4.489], [3.042, 6.62, 3.083], [2.661, 0.866, 10.673], [3.148, 8.647, 5.691], [0.019, 10.277, 1.634], [3.656, 3.605, 8.91], [7.402, 2.726, 5.334], [7.969, 10.696, 10.206], [8.809, 7.776, 8.019], [7.063, 5.767, 10.077], [8.521, 5.178, 3.026], [4.12, 8.889, 9.073]], "Nb": [[10.056, 4.614, 6.39], [0.539, 2.436, 4.559]], "O": [[3.256, 7.087, 1.221], [6.672, 0.971, 6.491], [10.31, 6.121, 7.472], [5.706, 8.295, 1.912], [6.985, 6.521, 8.217], [3.029, 8.725, 3.625], [8.055, 4.046, 10.335], [9.664, 8.824, 6.282], [9.203, 9.863, 0.643], [5.006, 7.176, 10.044], [3.208, 6.611, 5.272], [5.553, 5.778, 6.091], [7.056, 4.157, 3.978], [0.625, 0.01, 10.456], [9.48, 7.023, 2.645], [8.193, 1.762, 0.473], [2.436, 7.263, 9.582], [9.429, 2.942, 5.078], [7.078, 6.043, 1.327], [0.06, 8.456, 8.961], [5.037, 5.943, 3.052], [2.403, 10.036, 8.993], [1.915, 2.244, 8.965], [1.381, 9.405, 6.031], [3.473, 4.919, 10.414], [2.024, 0.152, 1.816], [9.615, 9.607, 3.499], [3.923, 4.136, 4.955], [4.8, 2.332, 7.735], [0.038, 10.736, 7.874], [5.736, 4.285, 9.5], [10.417, 2.778, 10.339], [3.191, 4.552, 2.36], [1.11, 6.321, 3.194], [1.06, 3.299, 3.048], [1.125, 4.655, 9.13], [7.198, 9.252, 4.642], [0.7, 8.486, 1.725], [9.01, 6.62, 9.703], [10.349, 1.142, 3.005], [5.053, 10.634, 2.755], [7.265, 6.846, 3.65], [5.705, 2.076, 4.396], [7.952, 7.068, 6.191], [0.293, 6.12, 0.677], [9.316, 3.845, 1.824], [4.105, 8.152, 7.304], [0.914, 3.938, 5.692], [5.143, 10.448, 8.381], [1.861, 1.168, 4.731], [4.195, 10.36, 5.272], [3.52, 2.142, 2.835], [6.948, 1.393, 9.036], [4.34, 1.955, 10.313], [10.269, 3.208, 7.769], [3.45, 4.93, 7.46], [8.001, 9.368, 8.736], [10.197, 0.475, 5.461], [7.81, 4.417, 6.656], [7.932, 0.995, 4.151], [6.441, 10.4, 0.525], [9.508, 5.565, 4.765], [5.949, 3.316, 1.59], [3.988, 9.898, 0.343], [2.019, 2.569, 0.724]], "Si": [[10.746, 10.035, 6.411], [6.988, 5.866, 6.723], [2.419, 3.172, 2.128], [9.382, 0.332, 4.027], [5.253, 9.759, 1.371], [9.1, 3.116, 0.403], [0.529, 3.156, 9.037], [3.553, 6.496, 10.548], [0.772, 9.922, 9.085], [5.788, 1.07, 7.901], [3.976, 5.326, 6.002], [6.197, 6.865, 2.438], [0.212, 6.985, 2.034]]}}, "run_times": ["melt and quench on the learned potential PET-MAD-S 1.6 (with VASP's single points, to correct its pressure), 6 runs (97 to 101 atoms): 4,630 to 7,838 s each on 4 vCPUs (AMD EPYC, Intel Xeon).", "r²SCAN+rVV10 relaxation in VASP, 6 runs (97 to 101 atoms): 408 to 1,098 s each on 16 vCPUs (AMD EPYC, Intel Xeon).", "r²SCAN response to a field in VASP, 4 runs (97 to 101 atoms): 1,127 to 2,986 s each on 16 vCPUs (AMD EPYC, Intel Xeon).", "r²SCAN response to a field in VASP (again, by damped steps, as the Born charges had missed their sum rule), 2 runs (97 to 98 atoms): 3,196 to 4,072 s each on 16 vCPUs (AMD EPYC).", "r²SCAN+rVV10 force constants in VASP, 4 runs (97 to 101 atoms): 664 to 1,348 s each on 16 vCPUs (AMD EPYC).", "r²SCAN+rVV10 elastic constants in VASP, 6 runs (97 to 101 atoms): 755 to 2,467 s each on 16 vCPUs (AMD EPYC, Intel Xeon).", "HSE06 levels in VASP, 4 runs (97 to 101 atoms): 130 to 296 s each on 16 vCPUs (AMD EPYC, Intel Xeon).", "r²SCAN optical spectrum in VASP, 4 runs (97 to 101 atoms): 634 to 1,210 s each on 16 vCPUs (AMD EPYC, Intel Xeon)."]}